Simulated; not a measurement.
{"formula": "C15H19NO2", "space_group": "P-1", "property": "spin–orbit splittings at the band edges", "method": {"name": "r²SCAN with spin–orbit coupling", "program": "dft", "known_error": "In our tests on 11 semiconductors with no atom heavier than tellurium, r²SCAN's split-off energies were typically 5% under the measured ones (in Carrier and Wei, arXiv:cond-mat/0403409), while its gaps are usually too narrow, and its spin splittings have had only one test against measurement (Sakano et al., arXiv:1205.3005)."}, "notes": ["The bands, and so the gap, were made self-consistent with spin–orbit coupling, with no atom moved.", "The crystal has an inversion, which with time reversal keeps every level twofold, so no band's spins are split.", "Coordinates of k are in the reciprocal axes of the conventional cell.", "The remaining notes are on the crystal's structure and ground state.", "In a crystal of molecules, the gap in r²SCAN+rVV10 was typically 35 to 45% narrower than by G₀W₀ in our tests."], "structure": {"cell": {"a": 7.972, "b": 8.529, "c": 9.379, "alpha": 99.74, "beta": 98.19, "gamma": 110.06}, "sites": [["C", "2i", -0.0049, 0.3088, 0.1616], ["C", "2i", 0.066, 0.2547, 0.2959], ["C", "2i", 0.1126, 0.3161, 0.0717], ["C", "2i", 0.1542, 0.1355, 0.2245], ["C", "2i", 0.2167, 0.5778, 0.4364], ["C", "2i", 0.2428, 0.4093, 0.3877], ["C", "2i", 0.2548, 0.1841, 0.7262], ["C", "2i", 0.2625, 0.267, 0.1444], ["C", "2i", 0.2864, 0.7537, 0.1981], ["C", "2i", 0.3469, 0.3767, 0.7552], ["C", "2i", 0.3796, 0.4131, 0.2837], ["C", "2i", 0.3894, 0.1103, 0.6691], ["C", "2i", 0.3981, 0.8763, 0.1153], ["C", "2i", 0.4307, 0.7312, 0.3122], ["C", "2i", 0.4422, -0.0036, 0.7622], ["H", "2i", 0.0322, 0.7962, 0.6374], ["H", "2i", 0.0556, 0.019, 0.1469], ["H", "2i", 0.1136, 0.3642, 0.9717], ["H", "2i", 0.1182, 0.6485, 0.8491], ["H", "2i", 0.1047, 0.586, 0.3592], ["H", "2i", 0.124, 0.1438, 0.6479], ["H", "2i", 0.1862, 0.5887, 0.5467], ["H", "2i", 0.1902, 0.6325, 0.1267], ["H", "2i", 0.2093, 0.8148, 0.2594], ["H", "2i", 0.2414, 0.1029, 0.3058], ["H", "2i", 0.2229, 0.1487, 0.8286], ["H", "2i", 0.2945, 0.3735, 0.4864], ["H", "2i", 0.3467, 0.2289, 0.0748], ["H", "2i", 0.3276, 0.9189, 0.8032], ["H", "2i", 0.3183, 0.9364, 0.0567], ["H", "2i", 0.3407, 0.0461, 0.5516], ["H", "2i", 0.4456, 0.8056, 0.0318], ["H", "2i", 0.4854, 0.3729, 0.3341], ["H", "2i", 0.4874, 0.9079, 0.6945], ["O", "2i", 0.2755, 0.4813, 0.7844], ["O", "2i", 0.3811, 0.7234, 0.4503], ["N", "2i", 0.4774, 0.5822, 0.2608]], "relaxed_in": "r²SCAN+rVV10", "starting_structure": "a measured one from the Crystallography Open Database"}, "values": {"r²SCAN_gap_without_the_coupling_eV": 4.79, "r²SCAN_gap_with_the_coupling_eV": 4.79, "valence_top_at": "Γ", "conduction_bottom_at": "zone-boundary point k = (0.5, 0, −0.5)", "valence_spin_splitting_meV": 0, "valence_spin_splitting_coefficient_α_eV_Å": 0, "conduction_spin_splitting_meV": 0, "conduction_spin_splitting_coefficient_α_eV_Å": 0}, "ground_state": {"method": "r²SCAN+rVV10", "program": "dft", "energy_above_hull_meV_per_atom": 165, "magnetic_order": "none"}, "notes_on_the_results": {"notes": ["Without the coupling, neither edge is a threefold level that lies clear of the other bands, so no split-off energy is given.", "The remaining notes are on the crystal's structure and ground state.", "Its volume ends 8% smaller than in the measured structure from which it began. The calculation leaves out thermal and zero-point expansion."]}, "run_times": {"this_property": ["r²SCAN single point, 2 runs (74 atoms): 5 s (18 k-points) and 30 s (80 k-points) on 16 vCPUs.", "r²SCAN single point with band energies, 3 runs (74 atoms, 18 k-points): from 18 s (bands at 107 k-points) to 30 s (bands at 38 k-points) on 16 vCPUs, summing to 68 s.", "r²SCAN+SOC single point with band energies (74 atoms, 18 k-points, with a search for the band edges over many further k-points): 1.7 min on 16 vCPUs (Intel Xeon).", "Together these used 55 vCPU-minutes."]}}